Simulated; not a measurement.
{"formula": "Ac2BiH3", "space_group": "C2/m", "property": "relaxed structure and formation energy", "method": {"name": "r²SCAN", "program": "dft", "known_error": "On compounds other than oxides and halides in our tests, it missed measured formation enthalpies by 0.06 eV per atom and volumes by 1.6% on average."}, "notes": ["A learned potential took the relaxation's first steps, and DFT finished it. No distortion of lower symmetry was looked for, except any that an order of spins or orbitals brings, so the crystal may be unstable against one.", "The values with spin–orbit coupling rest on a further run, with no atom moved. All the others leave it out.", "The hull is built from a list of measured and predicted phases of these elements, in the same method. Most of those were relaxed by a learned potential and then loosely by DFT, which in a few left the potential's cell as it was.", "Without spin–orbit coupling, which lowers free atoms of Tl, Pb, Bi and Po, the cohesive energy is too high.", "The formation energy leaves out zero-point energy, which matters with so much hydrogen.", "A label such as Ac1 counts that element's sites, in the structure's order.", "The formation energy is relative to fcc Ac, rhombohedral Bi and H₂ molecules.", "Our list of phases has no other structure of this formula, so none was compared.", "Actinium has no stable isotope, so this crystal is radioactive.", "Without spin–orbit coupling, the gap in r²SCAN of a compound of Pb, Bi or Po can be far wider than the real one, as it is in PbTe and Bi₂Te₃.", "With spin–orbit coupling a gap in r²SCAN is usually too narrow, so it needn't be nearer the real one than the gap without."], "structure": {"cell": {"a": 16.683, "b": 4.363, "c": 7.901, "beta": 114.81}, "sites": [["Ac", "4i", 0.0276, 0, 0.2652], ["Ac", "4i", 0.2961, 0, 0.3107], ["Bi", "4i", 0.3681, 0, 0.9513], ["H", "4i", 0.0946, 0, 0.6202], ["H", "4i", 0.193, 0, 0.4776], ["H", "4i", 0.4371, 0, 0.5819]], "relaxed_in": "r²SCAN", "before_relaxation": {"source": "a calculated one from the Alexandria database", "space_group": "C2/m", "cell": {"a": 16.616, "b": 4.348, "c": 7.871, "beta": 114.63}, "sites": [["Ac", "4i", 0.0274, 0, 0.2654], ["Ac", "4i", 0.297, 0, 0.3132], ["Bi", "4i", 0.3679, 0, 0.9504], ["H", "4i", 0.0953, 0, 0.6199], ["H", "4i", 0.1931, 0, 0.4786], ["H", "4i", 0.4378, 0, 0.5829]]}}, "values": {"formation_energy_eV_per_atom": -0.863, "energy_above_hull_meV_per_atom": 21, "cohesive_energy_eV_per_atom": 3.59, "band_gap_eV": 1.01, "gap_is_direct": false, "least_direct_gap_eV": 1.24, "density_g_per_cm3": 8.48, "volume_Å3_per_atom": 21.75, "magnetic_order": "none", "formation_energy_with_spin_orbit_eV_per_atom": -0.856, "band_gap_with_spin_orbit_eV": 0.68, "least_direct_gap_with_spin_orbit_eV": 0.94, "dimensions_of_bonding": 3, "is_polar": false, "nearest_neighbours_Å": {"H–H": 2.35, "Ac–H": 2.43, "Ac–Bi": 3.43}, "neighbours": {"Ac1": "5 H (2 at 2.44, 2 at 2.55 and 1 at 2.56 Å), 4 Bi (2 at 3.53 and 2 at 3.63 Å) and 4 Ac (1 at 3.89, 2 at 4.05 and 1 at 4.18 Å)", "Ac2": "6 H at 2.43 to 2.75 Å, 3 Bi (2 at 3.43 and 1 at 3.52 Å) and 2 Ac at 4.05 Å", "Bi": "7 Ac at 3.43 to 3.63 Å", "H1": "1 H at 2.35 Å and 4 Ac (2 at 2.55 and 2 at 2.75 Å)", "H2": "1 H at 2.35 Å and 4 Ac (1 at 2.56, 1 at 2.57 and 2 at 2.71 Å)", "H3": "3 Ac (1 at 2.43 and 2 at 2.44 Å)"}, "lowest_mixture_of_other_formulas": [{"formula": "AcH3", "space_group": "Fm-3m", "share_of_atoms": 0.667, "formation_energy_eV_per_atom": -0.675, "structure_is_from": "the Materials Project"}, {"formula": "AcBi", "space_group": "Fm-3m", "share_of_atoms": 0.333, "formation_energy_eV_per_atom": -1.3, "structure_is_by_analogy": true}], "energy_above_that_mixture_meV_per_atom": 21}, "notes_on_the_results": {"notes": ["Through its 5 H, Ac1 shares faces with 2 Ac, an edge with 1 Ac, and corners with 5 Ac (Ac–H–Ac 116 to 126°). Through its 6 H, Ac2 shares faces with 2 Ac, edges with 4 Ac, and corners with 3 Ac (Ac–H–Ac 116 to 119°). That count leaves out Bi.", "No moments survive from a start with parallel spins.", "The band gap is indirect, from a point near k = (0, 0.08, 0) to a point near k = (1, 0.25, 0). The least direct gap lies at a point near k = (0.54, 0, −0.29). Here k is in the reciprocal axes of the conventional cell."]}, "run_times": {"relaxation_and_ground_state": ["The learned potential PET-MAD, first guess at the structure, which DFT may not use (12 atoms): 10 s on 4 vCPUs (AMD EPYC).", "r²SCAN single point, 3 runs (12 atoms): from 10 s (24 k-points) to 36 s (160 k-points) on 4 vCPUs (Intel Xeon), summing to 80 s.", "r²SCAN relaxation (12 atoms, 36 k-points, 7 steps): 83 s on 4 vCPUs (Intel Xeon).", "r²SCAN single point with band energies (12 atoms, 48 k-points, bands at 61 k-points): 15 s on 16 vCPUs (Intel Xeon).", "r²SCAN single point with band energies, 4 runs (12 atoms, 48 k-points): from 25 s (bands at 25 k-points) to 37 s (bands at 55 k-points) on 4 vCPUs (Intel Xeon), summing to 2.0 min.", "r²SCAN+SOC single point with band energies, 2 runs (12 atoms, 24 k-points): 18 s (bands at 15 k-points) and 10 min (with a search for the band edges over many further k-points) on 16 vCPUs.", "Together these used 3.1 vCPU-hours."]}}